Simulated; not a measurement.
{"formula": "K3YF6", "space_group": "P2_1/c", "property": "the optical frequencies, with the atoms that move in each", "method": {"name": "lattice dynamics at Γ, starting from the crystal as relaxed in BEEF-vdW", "program": "VASP 6.6.1", "run_in": "BEEF-vdW", "as_run": ["VASP calculated the vibrations at Γ from displacements in BEEF-vdW, for the relaxed crystal."], "in_general": "The harmonic frequencies at the zone centre of the primitive cell are calculated in the ground state's own method and magnetic order, for a metal or an insulator. They leave out the longitudinal shift, anharmonicity and the rest of the zone, so they can't show that a crystal is stable. Against 15 or more crystals' measurements, r²SCAN's and HSE06's highest frequency was typically 2 or 3% off, more if soft. Our DFT code gives the force constants, or VASP the forces on displaced atoms, from which our own scripts take them. The scripts impose the crystal's symmetry and the acoustic sum rule, and find the modes."}, "notes": ["VASP calculated the vibrations at Γ from displacements in BEEF-vdW, for the relaxed crystal."], "values": {"lowest_optical_vibration_at_Γ_in_cm⁻¹": 44, "highest_vibration_at_Γ_without_the_longitudinal_shift_in_cm⁻¹": 435}, "structure": {"cell": {"a": 6.458, "b": 6.716, "c": 11.194, "beta": 124.4}, "sites": [["K", "2a", 0, 0, 0], ["K", "4e", 0.2283, 0.0516, 0.7445], ["Y", "2d", 0.5, 0, 0.5], ["F", "4e", 0.174, 0.1774, 0.4504], ["F", "4e", 0.2587, 0.7325, 0.4267], ["F", "4e", 0.3947, 0.0602, 0.2786]], "relaxed_in": "BEEF-vdW", "starting_structure": "a calculated one from the Materials Project"}, "notes_on_the_results": {"notes": ["Optical vibrations at Γ in cm⁻¹, each with the element that has the largest share of its kinetic energy: 44 (48% F), 48 (54% F), 60 (60% F), 60 (80% F), 64 (85% F), 76 (67% K), 78 (43% K), 85 (57% K), 89 (69% K), 94 (73% F), 95 (76% K), 95 (64% F), 97 (88% K), 102 (52% F), 102 (79% F), 106 (56% K), 108 (69% K), 120 (68% F), 123 (77% K), 123 (49% K), 133 (50% F), 133 (83% K), 134 (77% K), 135 (80% K), 142 (51% F), 143 (59% F), 144 (62% F), 148 (56% K), 152 (44% K), 157 (64% K), 159 (54% F), 164 (59% F), 179 (70% F), 187 (95% F), 187 (67% F), 192 (65% F), 205 (100% F), 206 (60% F), 208 (89% F), 211 (100% F), 215 (98% F), 218 (66% F), 219 (58% F), 230 (80% F), 232 (99% F), 334 (100% F), 342 (100% F), 343 (100% F), 345 (75% F), 349 (74% F), 351 (74% F), 364 (72% F), 367 (72% F), 368 (99% F), 383 (68% F), 433 (100% F), 435 (100% F). In a polar crystal these are the transverse frequencies.", "Each element's frequency in cm⁻¹, if one of its atoms moved in every primitive cell, all in step, with the other atoms held, as a root mean square over sites and directions: K 123, Y 221 and F 239. The root mean square of all the frequencies at Γ, with the three acoustic ones as zero, is 209 cm⁻¹."]}, "run_times": {"this_calculation": ["VASP, BEEF-vdW forces in one displaced cell for Γ phonons, 36 runs (20 atoms, 24 k-points): 4.5 to 10 min each on 16 vCPUs, summing to 4.4 h."]}}